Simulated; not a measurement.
{"formula": "Li2FeAlO4", "space_group": "Pc", "property": "relaxed structure and formation energy", "method": {"name": "r²SCAN+U (U = 2.5 eV on Fe)", "program": "dft", "known_error": "On oxides and halides with a U in our tests, it missed measured formation enthalpies by 0.03 eV per atom and volumes by 1% on average. Its competing phases and elements may have used any of our builds. Put on one zero, their energies agreed within 0.13 meV per atom in nine of ten, but about one magnetic run in fifty ended in another state."}, "notes": ["A learned potential took the relaxation's first steps, and DFT finished it. No distortion of lower symmetry was looked for, except any that an order of spins or orbitals brings, so the crystal may be unstable against one.", "The hull is built from a list of measured and predicted phases of these elements, in the same method. Most of those were relaxed by a learned potential and then loosely by DFT, which in a few left the potential's cell as it was.", "The energies of the metals with a U, and of O₂, F₂ and Cl₂, each have a shift that is fitted to measured formation enthalpies.", "A label such as Li1 counts that element's sites, in the structure's order.", "The formation energy is relative to bcc Li, Fe's fitted energy, fcc Al and O₂'s fitted energy.", "The relaxed crystal is itself among the listed phases, one from the Materials Project.", "Its gap is called direct or indirect in the zone of the magnetic cell, which is twice as large as the crystal's primitive cell and folds its bands.", "In our tests on oxides, the gap in r²SCAN with a U missed measured ones by 0.5 eV on average, and was about as often too wide as too narrow.", "r²SCAN+U can choose the wrong magnetic order, or give one to a crystal that really has none."], "values": {"formation_energy_eV_per_atom": -2.461, "energy_above_hull_meV_per_atom": 34, "band_gap_eV": 3.62, "gap_is_direct": false, "least_direct_gap_eV": 3.64, "density_g_per_cm3": 3.15, "volume_Å3_per_atom": 10.58, "magnetic_order": "antiferromagnetic", "kind_of_order_is_decided_in_this_method": true, "net_moment_μB_per_formula_unit": 0.0, "dimensions_of_bonding": 3, "is_polar": true, "nearest_neighbours_Å": {"Al–O": 1.76, "Fe–O": 1.88, "Li–O": 1.95}, "neighbours": {"Li1 and Li2": "4 O at 1.95 to 2.00 Å [LiO₄ tetrahedron, angles 106 to 119°]", "Fe": "4 O (1 at 1.88 and 3 at 1.89 Å) [FeO₄ tetrahedron, angles 107 to 113°]", "Al": "4 O (1 at 1.76 and 3 at 1.77 Å) [AlO₄ tetrahedron]", "O1, O2, O3 and O4": "1 Al at 1.76 to 1.77 Å, 1 Fe at 1.88 to 1.89 Å and 2 Li at 1.95 to 2.00 Å"}, "shortest_distances_of_other_pairs_Å": {"Li–Al": 3.03, "Li–Li": 3.06, "Li–Fe": 3.06, "Fe–Al": 3.08}, "lowest_mixture_of_other_formulas": [{"formula": "LiAlO2", "space_group": "R-3m", "share_of_atoms": 0.5, "formation_energy_eV_per_atom": -3.042, "structure_is_from": "the Materials Project"}, {"formula": "LiFeO2", "space_group": "I4_1/amd", "share_of_atoms": 0.5, "formation_energy_eV_per_atom": -1.949, "structure_is_from": "the Materials Project"}], "energy_above_that_mixture_meV_per_atom": 34}, "structure": {"cell": {"a": 4.962, "b": 5.396, "c": 8.034, "beta": 128.07}, "sites": [["Li", "2a", 0, 0.1638, 0], ["Li", "2a", 0.2519, 0.3283, 0.7523], ["Fe", "2a", 0.7453, 0.3334, 0.2489], ["Al", "2a", 0.4957, 0.1678, 0.5018], ["O", "2a", 0.1298, 0.1808, 0.4921], ["O", "2a", 0.3876, 0.3171, 0.2716], ["O", "2a", 0.6096, 0.1443, 0.0105], ["O", "2a", 0.8297, 0.3312, 0.7296]], "relaxed_in": "r²SCAN+U (U = 2.5 eV on Fe)", "before_relaxation": {"source": "a calculated one from the Alexandria database", "space_group": "Pc", "cell": {"a": 5.033, "b": 5.467, "c": 8.154, "beta": 128.04}, "sites": [["Li", "2a", 0, 0.163, 0], ["Li", "2a", 0.2515, 0.3287, 0.7522], ["Fe", "2a", 0.7449, 0.3322, 0.2488], ["Al", "2a", 0.4953, 0.1689, 0.5018], ["O", "2a", 0.1301, 0.1824, 0.4909], ["O", "2a", 0.3903, 0.3156, 0.2729], ["O", "2a", 0.6088, 0.1425, 0.0118], ["O", "2a", 0.8262, 0.333, 0.728]]}}, "notes_on_the_results": {"notes": ["Through its 4 O, each Li shares corners with 4 Li (Li–O–Li 100 to 105°), 4 Fe and 4 Al. Through its 4 O, Fe shares corners with 8 Li and 4 Al. Through its 4 O, Al shares corners with 8 Li and 4 Fe.", "Another structure of this formula, one from the Materials Project in space group Pna2_1, lies 7 meV per atom above the crystal.", "Occupations of the d shells' natural orbitals, out of 1 for each spin, with U = 2.5 eV on Fe: Fe, majority 1.00 × 2, 0.99 × 3 and minority 0.22, 0.21, 0.20, 0.12, 0.10."]}, "run_times": {"relaxation_and_ground_state": ["The learned potential PET-OMat, first guess at the structure, which DFT may not use (16 atoms): 8 s on 4 vCPUs (Intel Xeon).", "r²SCAN+U single point, 12 runs: from 10 s (16 atoms, 36 k-points, light settings) to 22 s (16 atoms, 60 k-points, spin-polarised) on 4 vCPUs (Intel Xeon), summing to 3.0 min.", "r²SCAN+U single point, 7 runs (spin-polarised): from 8 s (32 atoms, 18 k-points, light settings) to 19 s (16 atoms, 240 k-points) on 16 vCPUs (Intel Xeon), summing to 88 s.", "r²SCAN+U relaxation (16 atoms, 54 k-points, spin-polarised, 5 steps): 10 s on 16 vCPUs (Intel Xeon).", "r²SCAN+U single point with band energies, 2 runs (32 atoms, 120 k-points, spin-polarised): 42 s (bands at 42 k-points) and 60 s (bands at 85 k-points) on 16 vCPUs (Intel Xeon).", "Together these used 66 vCPU-minutes."]}}